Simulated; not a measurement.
{"formula": "Mg5Ag6Ge", "space_group": "Immm", "property": "orbital make-up of the electronic states", "method": {"name": "r²SCAN, with Löwdin's projections of the states", "program": "our DFT code", "known_error": "In our tests on 61 crystals, our DFT code and VASP agreed within 0.05 eV on a centre and 1 point on a share nine times in ten, but another choice of orbitals often changes a share by 10 to 60% of itself, and typically moves a centre by 0.1 eV, or by 0.3 for an early metal's d and 0.7 for a metal's p."}, "notes": ["Our DFT code projects the states on free atoms' orbitals, made orthogonal by Löwdin's method, and our own script averages over energy, so counts and shares are approximate.", "A shell's centre is the mean energy of the middle 80% of its filled states, over all its element's atoms, and its marks are the means around their 10% and 90% points. Its count includes its share of the bonds, so a formally empty shell has one too.", "Energies are from the Fermi level, and states are counted down to −12 eV, or −17 for Ge 4s and Ge 4p. A shell may have gaps between its marks, so its centre is a mean and needn't be a level. Weight in a distant band can pull a mark far out, and the centre too.", "Densities of states are of both spins, and are converged to about 5%, except beside narrow peaks and in dips. Those at the Fermi level are averaged over about 0.1 eV, so beside a steep edge they take in its tail."], "caution": "Some of these results are doubtful; see the notes after them.", "values": {"filled_shells": {"Ag 4d": {"electrons_per_atom": 9.9, "centre_eV": -5.51, "lower_mark_eV": -6.2, "upper_mark_eV": -4.7}, "Ge 4s": {"electrons_per_atom": 1.8, "centre_eV": -8.45, "lower_mark_eV": -10.1, "upper_mark_eV": -2.2}, "Ge 4p": {"electrons_per_atom": 3.6, "centre_eV": -3.34, "lower_mark_eV": -6.5, "upper_mark_eV": -0.8}}, "states_at_the_fermi_level_per_eV_per_atom": 0.25, "mean_states_per_eV_per_atom_in_ranges_from_the_fermi_level": {"−1.5 to 0 eV": 0.28, "−0.3 to 0 eV": 0.25, "0 to 0.3 eV": 0.25, "0 to 1.5 eV": 0.27}, "shares_at_the_fermi_level_percent": {"Ge 4p": 14, "Ag 4d": 6, "Ge 4s": 2, "the rest": 78}, "states_at_the_fermi_level_per_eV_per_atom_of_its_element": {"Ag 4d": 0.028, "Ge 4s": 0.072, "Ge 4p": 0.41}}, "structure": {"cell": {"a": 4.611, "b": 6.673, "c": 13.941}, "sites": [["Mg", "2a", 0, 0, 0], ["Mg", "4i", 0, 0, 0.3306], ["Mg", "4j", 0.5, 0, 0.1661], ["Ag", "4h", 0, 0.2476, 0.5], ["Ag", "8l", 0, 0.2514, 0.1664], ["Ge", "2d", 0.5, 0, 0.5]], "relaxed_in": "r²SCAN", "starting_structure": "a calculated one from the Alexandria database"}, "ground_state": {"method": "r²SCAN", "program": "our DFT code", "energy_above_hull_meV_per_atom": 75, "magnetic_order": "none"}, "notes_on_the_results": {"notes": ["Within 1.5 eV of the Fermi level the density of states, per eV and atom and averaged over about 0.1 eV, is highest (0.31) at +1.10 eV. Within 1.5 eV of the Fermi level it is lowest (0.24) at +0.30 eV.", "The rest of the states lies in shells that aren't named, such as most elements' outer s, or in no orbital, as between the atoms. At the Fermi level it is so large that the named shells are a poor description. Most metals' empty p shells aren't projected on, so their neighbours' counts and shares take in part of that weight."]}, "run_times": {"this_property": ["Our DFT code, r²SCAN single point with density of states (12 atoms, 8×8×8 k-mesh, 15×15×15 k-mesh for the density of states): 60 s on 16 vCPUs (AMD EPYC)."]}}